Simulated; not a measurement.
{"formula": "RbBaAs3", "space_group": "C2/m", "property": "electric field gradients and quadrupole couplings", "method": {"name": "r²SCAN+rVV10", "program": "dft", "known_error": "In our tests on 74 crystals, 83 quadrupole couplings of various elements lay typically 10% from the measured ones, and within 25% four times in five, though small ones can be far off."}, "notes": ["The gradients are for atoms at rest. Vzz is the tensor's principal value of largest size. A coupling is the size of eQVzz/h, for the isotope's tabulated quadrupole moment Q (Stone, IAEA, INDC(NDS)-0833, 2021). A site's number counts its element's sites in the structure's order."], "caution": "The crystal's structure or ground state is in some doubt; see the notes after the results.", "values": {"sites": {"Rb": {"Vzz_1e21_V_per_m2": -2.7, "asymmetry": 0.64, "isotope": "87Rb", "quadrupole_coupling_size_MHz": 8.72, "highest_NQR_line_MHz": 4.65}, "Ba": {"Vzz_1e21_V_per_m2": 6.11, "asymmetry": 0.4, "isotope": "137Ba", "quadrupole_coupling_size_MHz": 34.9, "highest_NQR_line_MHz": 17.9}, "As1": {"Vzz_1e21_V_per_m2": -31.5, "asymmetry": 0.32, "Vzz_axis": "at 88° to its shortest bond (to As)", "isotope": "75As", "quadrupole_coupling_size_MHz": 237, "highest_NQR_line_MHz": 120}, "As2": {"Vzz_1e21_V_per_m2": -29.8, "asymmetry": 0.31, "Vzz_axis": "at 88° to its shortest bond (to As)", "isotope": "75As", "quadrupole_coupling_size_MHz": 224, "highest_NQR_line_MHz": 114}}}, "structure": {"cell": {"a": 9.576, "b": 8.686, "c": 9.191, "beta": 120.07}, "sites": [["Rb", "4g", 0, 0.2388, 0], ["Ba", "4i", 0.2599, 0, 0.4873], ["As", "4i", 0.1925, 0, 0.7998], ["As", "8j", 0.0437, 0.2361, 0.6524]], "relaxed_in": "r²SCAN+rVV10", "starting_structure": "a guess, made by putting other elements into another crystal's structure, and relaxing or resizing it with learned potentials"}, "ground_state": {"method": "r²SCAN+rVV10", "program": "dft", "energy_above_hull_meV_per_atom": 29, "magnetic_order": "none"}, "notes_on_the_results": {"notes": ["By Löwdin's projections, As1's p orbital along the axis of Vzz holds 1.62 electrons, and the two across it 1.05 each on average; As2's p orbital along the axis of Vzz holds 1.54 electrons, and the two across it 1.04 each on average. These counts move charge from anions to cations, so they compare only between sites with like neighbours, and to about 0.03 electron. In our tests such counts followed large changes of a gradient, but not always those of about 10%.", "The remaining notes are on the crystal's structure and ground state.", "At its size, the gap in r²SCAN+rVV10 is typically 20 to 40% too narrow, by our tests, and can be under half the real one."]}, "run_times": {"this_property": ["r²SCAN+rVV10 single point with electric field gradients (10 atoms, 128 k-points): 19 s on 16 vCPUs (Intel Xeon).", "r²SCAN+rVV10 single point (10 atoms, 128 k-points): 10 s on 16 vCPUs (AMD EPYC).", "Together these used 7.7 vCPU-minutes."]}}